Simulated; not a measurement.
{"material": "amorphous AlLuO₃ on SiGe", "family": "amorphous insulators on silicon, germanium and other cubic channels", "design": {"channel": "SiGe", "host": "Lu", "guest": "Al", "share": 0.5, "nitrogen": 0}, "what": "band alignment of amorphous AlLuO₃ and SiGe(001), as the mean of 10 stacks", "method": "A stack is periodic, with two abrupt interfaces on SiGe(001), and has no native oxide, interlayer, hydrogen or fixed charge. The insulator has just enough extra anions to take the electrons of the faces' cut bonds. The channel is an unstrained, ordered cell of eight atoms, and not a random alloy. The insulator was melted and quenched between the faces by the learned potential PET-MAD, with every mass set to 25 u, under restraints that keep the channel whole, its back bonds free of anions, the anions apart and the film unpolarised. Then r²SCAN relaxed it for up to about eight steps at one k-point, with the channel's inner planes held, and lined up the two sides by the potentials at their atoms. The insulator's edges are medians over 6 cells of the glass alone, which PET-MAD quenched and r²SCAN relaxed. They are from PBE0 with 1/ε∞ of exact exchange, in one snapshot of PET-MAD's zero-point and 300 K vibrations. The channel's edges are HSE06's at r²SCAN's lattice, with the valence edge raised as spin–orbit coupling raises r²SCAN's. The code is our DFT code, but for the channel's lattice and spin–orbit shift and the glass's ε∞, which are VASP's. The optical permittivity is from r²SCAN in VASP.", "check_against_measurements": {"summary": "This method failed its check, against internal photoemission from one group on 12 channels and photoemission from seven groups on silicon. Between channels, a change in the insulator's conduction edge over the channel's valence edge was 0.68 eV off (root mean square), where 0.5 was allowed and predicting no change gives 0.70. A change of insulator was 0.69 eV off for electrons, against 0.64, and 0.87 for holes, against 0.92. Without silica, both were about twice as far off as predicting no change. Against internal photoemission, the conduction edges of insulators other than silica lay 0.5 eV too low on silicon, on average, and 0.5 eV too high on germanium. Barriers for holes were 0.7 eV too high on average, and Al₂O₃'s and HfO₂'s on silicon 0.9 to 2.3 eV too high. Nine of the alloy channels weren't compared, SiGe among them. The channel's gap, which the barrier for electrons subtracts, is unchecked, as are the density, the permittivity and the bonds.", "properties": {}}, "caveats": ["The potential feels no long-range field, and it sets where the ions near the interface end up, and so the interface's dipole. Melting eight pairs again in r²SCAN moved their mean barriers by up to 0.7 eV, and the standard errors leave that out.", "A stack has a gap if r²SCAN gives it over 0.3 eV at its one k-point. The others are averaged in, and the mean is unsound if they are the majority.", "By our own rule, a cell is partly crystallised if its cations' strongest Bragg peak is over half a perfect crystal's. Glassy ones have 0.15 to 0.4 of it, and some lie between.", "The hybrid's gaps of these glasses can miss those of real films by about 2 eV either way. Silica's is 9.9 eV against a measured 8.9 (Afanas'ev and Stesmans, 2000)."], "percent_of_stacks_with_a_gap": 90.0, "channel_gap_ev": 0.881, "values": {"electron_barrier_ev": 2.439, "hole_barrier_ev": 3.077, "insulator_gap_ev": 6.397, "density_g_cm3": 6.543, "optical_permittivity": 3.216}, "standard_errors_of_sampling": {"electron_barrier_ev": 0.128, "hole_barrier_ev": 0.114, "insulator_gap_ev": 0.07, "density_g_cm3": 0.086, "optical_permittivity": 0.035}, "standard_deviation_between_stacks_ev": 0.355, "with_the_glass_edges_from": {"r2scan": {"electron_barrier_ev": 1.738, "hole_barrier_ev": 1.522}, "hse06": {"electron_barrier_ev": 1.996, "hole_barrier_ev": 2.399}, "dielectric_dependent_pbe0_at_rest": {"electron_barrier_ev": 2.523, "hole_barrier_ev": 3.183}}, "partly_crystallised_but_counted_with_the_rest": {"stacks": "0 of 10", "cells_of_the_glass": "0 of 6"}, "definitions": "The barrier for holes is the channel's valence edge less the insulator's, and that for electrons is the insulator's conduction edge less the channel's. By our own rule, the glass's valence edge passes over one filled level for every 20 anions, which in oxides usually puts it 0.2 to 0.7 eV under the highest, and with nitrogen can put it further. Its conduction edge passes over up to as many empty levels that are spread over fewer than ten atoms.", "run_times": ["r²SCAN and HSE06 on the channel's crystal in our DFT code (8 atoms): 40 s on 16 vCPUs (AMD EPYC).", "melt, quench and vibrations of the glass with PET-MAD, 6 runs (110 atoms): 2,992 to 3,443 s each on 4 vCPUs (AMD EPYC).", "r²SCAN relaxation of the glass in our DFT code, 6 runs (110 atoms): 153 to 963 s each on 16 vCPUs (AMD EPYC, Intel Xeon).", "levels of the glass in our DFT code, once with HSE06 and twice with dielectric-dependent PBE0, 6 runs (110 atoms): 305 to 1,086 s each on 16 vCPUs (AMD EPYC, Intel Xeon).", "melt and quench of the insulator on the channel with PET-MAD, 10 runs (234 atoms): 744 to 1,373 s each on 16 vCPUs (AMD EPYC, Intel Xeon).", "r²SCAN relaxation of the stack in our DFT code, 10 runs (234 atoms): 183 to 507 s each on 16 vCPUs (AMD EPYC, Intel Xeon)."]}